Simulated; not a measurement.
{"formula": "YAu2Ge2", "space_group": "I4/mmm", "property": "electric field gradients and quadrupole couplings", "method": {"name": "r²SCAN", "program": "dft", "known_error": "These runs use's own PAW data, which differ from the ground state's."}, "notes": ["The gradients are for atoms at rest. Vzz is the tensor's principal value of largest size. A coupling is the size of eQVzz/h, for the isotope's tabulated quadrupole moment Q (Stone, IAEA, INDC(NDS)-0833, 2021).", "Spin–orbit coupling is left out, which can move the gradients at and beside Au. In our tests it moved some heavy elements' by next to nothing, and Bi's in Bi₂Se₃ by over half."], "caution": "Some of these results are doubtful; see the notes after them.", "values": {"sites": {"Y": {"Vzz_1e21_V_per_m2": -0.05, "asymmetry": 0.0}, "Au": {"Vzz_1e21_V_per_m2": -8.9, "asymmetry": 0.0, "Vzz_axis": "along c", "isotope": "197Au", "quadrupole_coupling_size_MHz": 118, "highest_NQR_line_MHz": 58.9}, "Ge": {"Vzz_1e21_V_per_m2": 2.49, "asymmetry": 0.0, "isotope": "73Ge", "quadrupole_coupling_size_MHz": 11.8, "highest_NQR_line_MHz": 1.97}}}, "structure": {"cell": {"a": 4.334, "c": 10.521}, "sites": [["Y", "2a", 0, 0, 0], ["Au", "4d", 0, 0.5, 0.25], ["Ge", "4e", 0, 0, 0.3862]], "relaxed_in": "r²SCAN", "starting_structure": "a calculated one from the Open Quantum Materials Database"}, "ground_state": {"method": "r²SCAN", "program": "dft", "energy_above_hull_meV_per_atom": 93, "magnetic_order": "none"}, "notes_on_the_results": {"notes": ["By Löwdin's projections in the DFT code, Au's d orbitals hold 9.63 electrons, and dxy + dx²−y² − (dxz + dyz)/2 − dz² is +0.03, with z along the axis of Vzz. These counts move charge from anions to cations, so they compare only between sites with like neighbours, and to about 0.03 electron. A positive imbalance makes Vzz more positive, but uneven p orbitals, which aren't counted, often outweigh it.", "The gradient at Au is less sure than the known error says. Those of linear gold(I) were 11 to 38% too small, and those of square-planar gold(III) up to 1.9 mm/s off, most of all where the measured one is near zero.", "At Y and Ge, a coarser mesh of k-points may change the gradient by up to a quarter, or by 0.04 × 10²¹ V/m² where it is small."]}, "run_times": {"this_property": ["r²SCAN single point with electric field gradients (5 atoms, 4,000 k-points): 77 s on 4 vCPUs (Intel Xeon).", "r²SCAN single point with electric field gradients on a coarser k-mesh as a check (5 atoms, 1,944 k-points): 21 s on 4 vCPUs (Intel Xeon).", "r²SCAN single point (5 atoms, 864 k-points): 10 s on 4 vCPUs (Intel Xeon).", "Together these used 7.2 vCPU-minutes."]}}